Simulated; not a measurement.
{"title": "Diffusion of Ru through Ta, by vacancies", "series": ["Guests in Ta, on the host's site", "Ru in elemental metals, on the host's site"], "method": "Plane-wave PAW DFT in our DFT code, in a neutral periodic cell of the ideal crystal, of fixed size, at 0 K, with no zero-point energy or spin–orbit coupling. The learned potential PET-OMat-S 1.0 proposed starting structures, and gives none of the values. r²SCAN relaxed them with quicker settings: a 2×2×2 k-mesh, a smearing of 0.2 eV, coarser grids, larger cores for a host's late metals, and plane waves that fade out around 390 eV. r²SCAN's energies are single points at those structures, on a 5×5×5 mesh (interpolated from a coarser one) with that cutoff at 450 eV and a search for lower electronic and magnetic states, and are extrapolated from a smearing of 0.1 eV to none. PBEsol, RPBE and optB86b-vdW gave single points on the coarse mesh, with spin only where r²SCAN has moments and with those structures stretched to each one's own lattice, and take r²SCAN's correction for the mesh. Tantalum has 13 valence electrons.", "search": "The potential found 4 forms and tried 29 paths between them. r²SCAN then made 5 relaxations, screened the saddles that could matter by single points, and made 2 climbing-image elastic bands, from bent starts. No saddle's vibrations were calculated. The search allows one vacancy, within 5.2 Å of the guest, and at most one host atom on a wrong site, so it leaves out clusters of vacancies. This is diffusion through the perfect lattice, while in a real film grain boundaries are often much faster.", "definitions": "The migration barrier is the highest saddle of the lowest path found on which the guest can travel without end, over the defect's lowest form. The pair has to travel as a whole, so the vacancy must also get round the guest, or leave it and come back. A binding energy is positive where the two attract. The activation energies are the highest saddle over the lone guest on its site, with and without the cost of making the vacancy, and hold at low temperature while few guests are paired. But where a vacancy costs less than the binding energy, most guests on these sites are paired in equilibrium, so the one with equilibrium vacancies counts from the pair, and equals the migration barrier. Clusters aren't allowed for. A guest that prefers another sort of site has to pay that difference too. A removed host atom joins the host. A relaxation volume is by how much the defect would swell a free crystal, and directions are on the conventional cell's three axes.", "known_errors": "Against measurements, the main method's activation energies were 7% off on average (0.23 eV, and at worst 32% too low, for Pt in Pt) for self-diffusion in 9 metals, and 6% off on average (0.22 eV, and at worst 17% too high, for Al in Zr) for 14 solutes in Ni, W, Ti and Zr. Differences between guests in one host were off by 0.28 eV, which is 74% of their mean size, and 10 of the 11 over 0.3 eV had the right sign. That misses our mark for the differences. The barrier wasn't checked apart from the other terms. In tests, a final mesh 1.6 times as dense moved 9 barriers by 0.01 eV on average (0.4% of their size, and 0.03 eV at most), and 21 vacancies' formation energies by 0.03 eV on average (1.4% of their size, and 0.13 eV at most). Cells of twice the size moved 14 barriers by 0.09 eV on average (3.0% of their size, and 0.39 eV at most), and 12 vacancies' formation energies by 0.07 eV on average (2.3% of their size, and 0.29 eV at most). VASP in our DFT code's place moved 7 barriers by 0.01 eV on average (0.3% of their size, and 0.02 eV at most), and 4 vacancies' formation energies by 0.01 eV on average (0.3% of their size, and 0.02 eV at most). The search can miss a lower path or form. Of 53 routes that a test searched again, twice as hard and with other potentials, 4 ended with a saddle or a resting form over 0.1 eV lower, and 2 with one that much higher, by up to 23% of the barrier. Binding energies are less sure in proportion. The denser mesh moved 7 of them by 0.03 eV on average (9% of their size, and 0.06 eV at most), and the larger cells moved 10 by 0.04 eV (10%, and 0.14 eV at most).", "host": {"name": "Ta", "structure": "body-centred cubic", "space_group": "Im-3m (229)", "r²SCAN lattice constants, Å": [3.305, 3.305, 3.305], "r²SCAN bulk modulus, GPa": 201, "supercell": "108 sites, at least 14.02 Å from their images"}, "values": {"migration barrier, eV": {"r²SCAN": 1.99, "PBEsol": 1.9, "RPBE": 1.77, "optB86b-vdW": 1.83}, "vacancy's formation energy, eV": {"r²SCAN": 3.17, "PBEsol": 3.27, "RPBE": 2.95, "optB86b-vdW": 3.19}, "activation energy with equilibrium vacancies, eV": {"r²SCAN": 4.88, "PBEsol": 4.9, "RPBE": 4.46, "optB86b-vdW": 4.75}, "binding energy of the lowest pair, eV": {"r²SCAN": 0.27, "PBEsol": 0.27, "RPBE": 0.26, "optB86b-vdW": 0.26}, "activation energy at a fixed concentration of vacancies, eV": {"r²SCAN": 1.72, "PBEsol": 1.63, "RPBE": 1.51, "optB86b-vdW": 1.57}, "r²SCAN binding energy of a pair 4.67 Å apart, partly with the quicker settings, eV": -0.12, "the path's highest hop that moves the guest": {"in which": "the guest moves 1.51 Å", "its top over the lowest pair, eV": {"r²SCAN": 1.99, "PBEsol": 1.9, "RPBE": 1.77, "optB86b-vdW": 1.83}}, "directions": "That barrier is for travel in all three dimensions.", "agreement": "r²SCAN, PBEsol, RPBE and optB86b-vdW put the migration barrier from 1.77 to 1.99 eV, a spread of 11% of r²SCAN's value."}, "rates": {"about": "Each is log₁₀ of a rate in s⁻¹, as ν exp(−E/kT) with that functional's energy. ν is 5.4 THz, the frequency in a sine-shaped well of the limiting hop's r²SCAN height, length and mass. That leaves out the entropy and the number of equivalent hops, which can add two or more decades, and an error of 0.1 eV is 0.75 decades at 400 °C.", "one pair's passages over the highest saddle": {"100 °C": {"r²SCAN": -14.1, "PBEsol": -12.9, "RPBE": -11.1, "optB86b-vdW": -12.0}, "400 °C": {"r²SCAN": -2.2, "PBEsol": -1.5, "RPBE": -0.5, "optB86b-vdW": -1.0}, "800 °C": {"r²SCAN": 3.4, "PBEsol": 3.8, "RPBE": 4.4, "optB86b-vdW": 4.1}}, "one guest atom's, with equilibrium vacancies": {"100 °C": {"r²SCAN": -53.2, "PBEsol": -53.5, "RPBE": -47.4, "optB86b-vdW": -51.4}, "400 °C": {"r²SCAN": -23.8, "PBEsol": -24.0, "RPBE": -20.6, "optB86b-vdW": -22.8}, "800 °C": {"r²SCAN": -10.2, "PBEsol": -10.3, "RPBE": -8.2, "optB86b-vdW": -9.6}}}, "the lowest form, in r²SCAN": {"form": "The guest is on a site of Ta, 0.04 Å from its centre. Empty site: Ta (3.3 Å from the guest).", "guest's nearest atoms' distances, Å": {"Ta": [2.78, 2.78, 2.78, 2.78, 2.79, 2.79, 2.79, 2.79, 3.3, 3.31, 3.31, 3.31, 3.31]}, "guest's Bader charge, e": -1.56, "guest's Bader volume, Å³": 21.2, "guest's moment, μB": 0.0, "relaxation volume, Å³": -13.3, "atoms around the guest (x y z from it, Å)": "Ta 1.72 1.55 -1.55; Ta 1.72 -1.55 -1.55; Ta 1.72 1.55 1.55; Ta 1.72 -1.55 1.55; Ta -1.58 -1.63 -1.63; Ta -1.58 1.63 -1.63; Ta -1.58 -1.63 1.63; Ta -1.58 1.63 1.63; Ta -3.30 0.00 0.00; Ta 0.05 -3.31 0.00; Ta 0.05 0.00 -3.31; Ta 0.05 0.00 3.31; Ta 0.05 3.31 0.00"}, "the highest saddle, in r²SCAN": {"on a hop in which": "the guest moves 1.51 Å", "guest's nearest atoms' distances, Å": {"Ta": [2.71, 2.71, 2.72, 2.8, 2.8, 2.82, 3.22, 3.24, 3.24]}, "guest's Bader charge, e": -1.16, "guest's Bader volume, Å³": 22.6, "guest's moment, μB": 0.0, "relaxation volume, Å³": -11.5, "atoms around the guest (x y z from it, Å)": "Ta 1.07 -2.25 -1.06; Ta -2.25 1.08 -1.07; Ta 1.06 1.07 2.26; Ta -0.50 -0.49 -2.71; Ta 2.71 -0.49 0.51; Ta -0.50 2.73 0.51; Ta -2.15 -2.15 -1.06; Ta -2.15 1.08 2.17; Ta 1.07 -2.16 2.17"}, "path": {"about": "Energies here are r²SCAN's with the quicker settings, over form A, which is the lowest with the final ones. These hops can be repeated without end, and each round advances the guest by 2.34 Å along [0 1 -1] on average.", "forms": {"A": {"energy, eV": 0.0, "form": "The guest is on a site of Ta, 0.04 Å from its centre. Empty site: Ta (3.3 Å from the guest)."}, "B": {"energy, eV": 0.51, "form": "The guest is on a site of Ta, 0.08 Å from its centre. Empty site: Ta (2.9 Å from the guest)."}, "C": {"energy, eV": 1.77, "form": "The guest lies off the sites, 1.43 Å from the nearest. Empty sites: Ta (1.4 Å from the guest), Ta (1.4 Å from the guest)."}}, "hops": [{"from": "A", "to": "B", "in which": "an atom of Ta moves 2.56 Å", "top, eV": 1.07}, {"from": "B", "to": "C", "in which": "the guest moves 1.51 Å", "top, eV": 1.9}, {"from": "C", "to": "B", "in which": "the guest moves 1.51 Å", "top, eV": 1.9}, {"from": "B", "to": "A", "in which": "an atom of Ta moves 2.56 Å", "top, eV": 1.07}]}, "run_times": ["r²SCAN relaxation of the perfect supercell, in our DFT code (108 atoms): 93 s on 16 vCPUs (AMD EPYC).", "r²SCAN single points at the full cutoff, on the fine mesh with a search for lower electronic states, and on the coarse mesh, in our DFT code, 5 runs (107 to 108 atoms): 744 to 1,477 s each on 16 vCPUs (AMD EPYC).", "single points in PBEsol, RPBE, optB86b-vdW, in our DFT code, 4 runs (107 to 108 atoms): 172 to 654 s each on 8 vCPUs (AMD EPYC).", "relaxations of a reference crystal or molecule in each functional, in our DFT code, 4 runs (1 to 2 atoms): 5 to 13 s each on 8 vCPUs (AMD EPYC).", "a search for forms and paths with the learned potential PET-OMat-S 1.0, which only proposes structures (107 atoms): 358 s on 8 vCPUs (AMD EPYC).", "a stretch of the search for the lowest path, which is many r²SCAN relaxations and elastic bands, in our DFT code (107 atoms): 1,804 s on 16 vCPUs (AMD EPYC).", "a search for single sites' forms with the learned potential PET-OMat-S 1.0, which only proposes structures, 2 runs (107 to 108 atoms): 44 to 107 s each on 4 vCPUs (AMD EPYC).", "r²SCAN relaxations of one site, in our DFT code, 2 runs (107 to 108 atoms): 90 to 336 s each on 8 vCPUs (AMD EPYC)."]}